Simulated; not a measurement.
{"material": "amorphous SiO₂/largely crystalline HfO₂ with an oxide layer of 75% Be and 25% Ca", "family": "dipole layers between amorphous silica and largely crystalline hafnia", "design": {"dopant": "Be", "codopant": "Ca", "share": 25}, "added_cations_1e14_per_cm2": {"Be": 5.44, "Ca": 1.81}, "method": "Learned potentials made this structure. NEP89 quenched the two films, and PET-MAD relaxed them, and then, with every mass set to 25 u, melted the middle of the stack at 5000 K, held it at 3200 K for 4.5 ps, cooled it to 1400 K in 9 ps and then to 100 K, and relaxed it. r²SCAN at 500 eV (PAW, Γ point, dipole correction) then relaxed it for up to 12 steps, towards 0.12 eV/Å. Atoms tagged 0 stayed where the potentials put them, and those tagged 2 moved as one body. The undoped stacks' and crystalline oxides' values were calculated beforehand in the DFT code, with the same PAW files. A threshold shift is the vacuum step of a blank, which is the same stack with a layer of HfO₂, less this stack's.", "check_against_measurements": "This method missed its check: for six elements, differences between mean shifts were 0.32 V off, where 0.25 was allowed and predicting no change gives 0.44. That supports a large change's direction, and not its size. The other quantities are unchecked. No measured shift was compared for Be. No measured shift was compared for Ca.", "limits": "There is no silicon channel, gate metal or fixed charge, and the layer was put at the interface by hand. The potentials have no explicit long-range electrostatics. PET-MAD's energies favour large dipoles more than r²SCAN's do, so it probably exaggerates differences between layers. The slab's free faces can set its gap. The melt's height is fixed by an assumed volume for each oxide, which the added thickness mostly repeats.", "note": "This is one small glass. Its step scatters from glass to glass by 0.6 to 1.2 V, depending on the layer, so only the mean of many is a prediction. A state's shares are as the DFT code divides it among the atoms, and another division would give other shares.", "zero_of_the_shifts": "The blank only adds HfO₂ to HfO₂, which should shift nothing, yet its vacuum step lies 0.26 ± 0.05 V from that of the stack with no layer, for an unknown cause. So the zero of these shifts is unsure by about that much, and those from the blank were mostly more negative than the measured ones. This layer's mean shift is negative from the blank and positive from the stack with no layer, so the calculation doesn't show which way it moves a threshold.", "threshold_shift_of_all_cells_V": {"mean": -0.222, "standard_error": 0.069, "cells": 128, "mean_from_the_stack_with_no_layer": 0.042}, "r2SCAN": {"vacuum_step_hafnia_less_silica_eV": -1.867, "slab_gap_eV": 4.105, "highest_filled_state_shares": {"O": 0.94, "Si": 0.03, "Hf": 0.0, "Be": 0.02, "Ca": 0.0}, "lowest_empty_state_shares": {"O": 0.44, "Si": 0.01, "Hf": 0.54, "Be": 0.01, "Ca": 0.01}, "threshold_shift_V": 0.899, "largest_force_left_eV_per_angstrom": 0.111, "dopants": {"Be": {"effective_coordination_number": 3.08, "oxygen_bond_angstrom": 1.567, "share_of_its_oxygens_on_Si": 0.65, "share_of_its_oxygens_on_Hf": 0.53}, "Ca": {"effective_coordination_number": 4.16, "oxygen_bond_angstrom": 2.332, "share_of_its_oxygens_on_Si": 0.5, "share_of_its_oxygens_on_Hf": 0.7}}, "Si_O_Si_bridges": 39, "oxygens_on_one_Si": 19, "O_O_bonds": 0}, "structure_from_the_learned_potentials": {"cell_angstrom": [10.5, 10.5, 28.0], "elements": "O O O Si O O Si O O Si Si Si O O Si Si O Si O Si O Si Si Si O O Si O Si O O O Si Si O O Si O O Si O O Si O O O O O O O O O O Si O Si Si O O Si O O O O O O O O Si O O O O Hf Hf O O O O O O O O Hf Hf O O Hf O O O Hf O O O O Hf Hf O O O O Hf O Hf O O O Hf O Hf Hf O O O O O Hf Hf Hf O O O Hf Hf O O Hf O Hf O O O Hf O Hf O O O O Hf O Hf O Be O O O Be Ca Be Ca O O Be O Be O Be O", "tags": "0110111100111100010000100000110111010111101111010000110011100111100010102121122122212112121111111122221112222122121112211221221112222211211222111111111111111111", "positions_angstrom": [[9.99, 1.163, 5.458], [7.099, 1.306, 11.062], [3.204, 9.111, 13.991], [6.334, 0.602, 7.247], [10.342, 8.41, 9.39], [3.044, 5.359, 10.783], [8.223, 2.49, 11.015], [9.61, 2.165, 10.3], [8.33, 4.993, 7.95], [7.31, 4.896, 9.214], [0.434, 2.62, 9.401], [4.154, 9.41, 12.45], [8.29, 9.612, 10.642], [9.355, 5.171, 12.075], [10.016, 8.405, 7.838], [2.273, 7.023, 7.068], [2.165, 5.665, 6.169], [8.618, 4.952, 16.114], [5.89, 4.426, 8.534], [10.462, 2.546, 6.247], [2.137, 4.033, 8.239], [7.879, 7.685, 6.024], [0.876, 2.018, 13.813], [8.198, 4.75, 6.333], [9.816, 9.944, 7.337], [5.176, 10.099, 6.695], [4.969, 8.501, 6.917], [7.59, 0.715, 6.229], [4.222, 5.523, 14.285], [7.658, 6.186, 10.167], [8.616, 7.689, 7.462], [10.315, 0.878, 14.217], [9.259, 4.083, 13.242], [9.765, 8.97, 10.781], [2.608, 6.528, 8.592], [7.507, 3.691, 10.262], [9.007, 10.452, 6.012], [0.178, 3.506, 13.81], [2.164, 1.966, 14.799], [6.94, 10.39, 10.22], [3.996, 8.008, 11.309], [3.49, 7.952, 6.473], [8.428, 6.451, 11.628], [0.353, 10.012, 11.36], [1.424, 1.718, 12.348], [5.311, 9.875, 15.76], [8.546, 9.016, 5.26], [7.455, 0.423, 17.151], [6.987, 0.029, 8.612], [0.841, 7.789, 7.117], [8.214, 6.169, 5.49], [1.482, 3.083, 5.886], [4.783, 6.093, 12.827], [9.906, 10.106, 15.141], [6.249, 7.796, 6.179], [5.566, 3.624, 7.135], [2.136, 5.12, 9.482], [7.324, 6.75, 12.706], [1.526, 1.451, 9.848], [2.477, 4.132, 6.654], [10.492, 2.224, 7.829], [9.988, 4.474, 16.797], [5.55, 9.747, 10.686], [2.99, 10.284, 11.539], [3.761, 3.986, 14.074], [5.664, 2.043, 7.447], [4.088, 3.887, 6.506], [4.992, 8.235, 8.506], [1.609, 0.559, 11.23], [6.736, 4.058, 6.086], [0.749, 4.182, 9.985], [9.41, 3.754, 5.903], [3.387, 0.4, 20.726], [8.944, 0.467, 18.543], [1.975, 5.656, 21.211], [8.08, 6.387, 16.701], [2.099, 9.12, 19.033], [8.596, 2.158, 22.69], [8.597, 9.154, 22.691], [2.09, 5.715, 18.946], [0.86, 0.407, 20.925], [6.111, 3.908, 20.926], [0.538, 9.158, 22.737], [6.053, 5.574, 17.398], [9.891, 0.406, 22.318], [7.525, 2.224, 19.018], [5.219, 3.636, 17.736], [1.976, 9.156, 21.211], [2.914, 6.457, 14.554], [8.596, 5.658, 22.693], [10.075, 2.112, 18.653], [8.982, 3.707, 18.686], [5.626, 8.716, 13.134], [4.749, 0.447, 13.269], [5.467, 7.569, 17.378], [5.074, 0.898, 17.974], [3.637, 7.503, 18.514], [3.504, 0.37, 15.12], [8.639, 7.401, 20.733], [3.346, 9.154, 22.684], [8.639, 0.402, 20.734], [0.537, 2.157, 22.738], [0.913, 9.015, 17.264], [7.458, 8.976, 19.018], [3.372, 4.004, 18.475], [6.112, 0.409, 20.925], [3.386, 3.904, 20.727], [0.858, 3.906, 20.923], [4.639, 7.406, 22.312], [9.899, 5.562, 19.24], [7.227, 9.158, 21.218], [1.974, 2.158, 21.21], [9.904, 9.107, 18.704], [5.785, 2.157, 22.739], [4.563, 9.224, 19.04], [6.818, 1.634, 14.793], [2.701, 4.025, 16.608], [4.638, 0.406, 22.311], [9.891, 3.906, 22.317], [6.59, 10.203, 14.304], [2.525, 2.204, 19.047], [0.861, 7.406, 20.924], [6.112, 7.408, 20.927], [6.255, 2.112, 16.802], [4.639, 3.906, 22.312], [5.786, 5.656, 22.74], [2.494, 10.492, 16.817], [6.02, 9.494, 17.724], [2.673, 7.824, 16.672], [7.226, 2.158, 21.217], [3.344, 2.155, 22.681], [3.346, 5.658, 22.682], [0.539, 5.655, 22.737], [9.891, 7.406, 22.316], [10.043, 0.094, 16.717], [8.852, 7.246, 18.633], [3.388, 7.402, 20.726], [7.354, 5.723, 19.054], [4.53, 5.725, 18.744], [8.636, 3.905, 20.734], [7.226, 5.657, 21.219], [5.786, 9.159, 22.738], [3.289, 0.386, 18.663], [0.231, 7.075, 17.512], [5.939, 7.211, 12.868], [8.548, 4.78, 14.523], [8.349, 2.874, 12.612], [5.359, 5.563, 15.441], [3.802, 6.454, 11.555], [5.443, 2.636, 13.311], [0.657, 6.051, 18.591], [1.312, 5.599, 15.904], [0.498, 8.899, 15.229], [7.566, 3.892, 16.856], [4.774, 8.581, 9.959], [8.44, 9.619, 14.66], [2.906, 7.912, 15.045], [9.543, 7.636, 11.646], [3.26, 3.16, 15.382], [4.478, 2.083, 15.645]]}, "structure_after_r2SCAN": {"cell_angstrom": [10.5, 10.5, 28.0], "elements": "O O O Si O O Si O O Si Si Si O O Si Si O Si O Si O Si Si Si O O Si O Si O O O Si Si O O Si O O Si O O Si O O O O O O O O O O Si O Si Si O O Si O O O O O O O O Si O O O O Hf Hf O O O O O O O O Hf Hf O O Hf O O O Hf O O O O Hf Hf O O O O Hf O Hf O O O Hf O Hf Hf O O O O O Hf Hf Hf O O O Hf Hf O O Hf O Hf O O O Hf O Hf O O O O Hf O Hf O Be O O O Be Ca Be Ca O O Be O Be O Be O", "tags": "0110111100111100010000100000110111010111101111010000110011100111100010102121122122212112121111111122221112222122121112211221221112222211211222111111111111111111", "positions_angstrom": [[9.99, 1.163, 5.458], [6.992, 1.264, 10.999], [2.947, 8.912, 13.791], [6.334, 0.602, 7.247], [10.27, 8.352, 9.403], [2.856, 5.324, 10.794], [8.146, 2.412, 10.938], [9.531, 2.08, 10.23], [8.33, 4.993, 7.95], [7.31, 4.896, 9.214], [0.366, 2.592, 9.386], [3.962, 9.283, 12.344], [8.157, 9.512, 10.645], [9.275, 5.126, 12.044], [10.016, 8.405, 7.838], [2.273, 7.023, 7.068], [2.165, 5.665, 6.169], [8.239, 4.743, 15.963], [5.89, 4.426, 8.534], [10.462, 2.546, 6.247], [2.137, 4.033, 8.239], [7.879, 7.685, 6.024], [0.621, 1.912, 13.701], [8.198, 4.75, 6.333], [9.816, 9.944, 7.337], [5.176, 10.099, 6.695], [4.969, 8.501, 6.917], [7.59, 0.715, 6.229], [3.94, 5.324, 14.057], [7.607, 6.189, 10.158], [8.616, 7.689, 7.462], [10.02, 0.802, 14.06], [9.097, 3.999, 13.152], [9.647, 8.907, 10.777], [2.608, 6.528, 8.592], [7.493, 3.675, 10.242], [9.007, 10.452, 6.012], [0.01, 3.449, 13.787], [1.887, 1.772, 14.682], [6.842, 10.329, 10.199], [3.838, 7.954, 11.185], [3.49, 7.952, 6.473], [8.33, 6.413, 11.639], [0.201, 9.986, 11.329], [1.204, 1.687, 12.242], [4.943, 9.634, 15.593], [8.546, 9.016, 5.26], [7.049, 0.059, 16.867], [6.987, 0.029, 8.612], [0.841, 7.789, 7.117], [8.214, 6.169, 5.49], [1.482, 3.083, 5.886], [4.617, 5.983, 12.693], [9.638, 9.949, 14.878], [6.249, 7.796, 6.179], [5.566, 3.624, 7.135], [2.034, 5.116, 9.449], [7.188, 6.631, 12.697], [1.464, 1.422, 9.794], [2.477, 4.132, 6.654], [10.492, 2.224, 7.829], [9.603, 4.227, 16.648], [5.433, 9.725, 10.652], [2.827, 10.219, 11.455], [3.495, 3.782, 13.831], [5.664, 2.043, 7.447], [4.088, 3.887, 6.506], [4.992, 8.235, 8.506], [1.465, 0.509, 11.151], [6.736, 4.058, 6.086], [0.637, 4.166, 9.916], [9.41, 3.754, 5.903], [2.883, 0.097, 20.465], [8.518, 0.141, 18.279], [1.47, 5.353, 20.95], [7.673, 6.169, 16.526], [1.636, 8.831, 18.772], [8.091, 1.855, 22.429], [8.093, 8.851, 22.43], [1.613, 5.398, 18.68], [0.355, 0.104, 20.664], [5.606, 3.605, 20.665], [0.033, 8.854, 22.476], [5.615, 5.302, 17.215], [9.387, 0.103, 22.057], [7.056, 1.928, 18.689], [4.808, 3.37, 17.56], [1.471, 8.853, 20.95], [2.611, 6.24, 14.281], [8.092, 5.355, 22.432], [9.616, 1.807, 18.467], [8.561, 3.421, 18.461], [5.426, 8.563, 13.043], [4.533, 0.274, 13.172], [5.012, 7.285, 17.174], [4.663, 0.616, 17.788], [3.179, 7.21, 18.278], [3.204, 0.154, 14.953], [8.134, 7.098, 20.472], [2.841, 8.851, 22.423], [8.135, 0.099, 20.474], [0.033, 1.854, 22.478], [0.516, 8.709, 16.992], [7.03, 8.701, 18.79], [2.927, 3.726, 18.224], [5.607, 0.106, 20.664], [2.882, 3.601, 20.466], [0.354, 3.603, 20.662], [4.135, 7.103, 22.051], [9.467, 5.294, 19.013], [6.723, 8.855, 20.957], [1.469, 1.855, 20.949], [9.481, 8.807, 18.442], [5.281, 1.854, 22.478], [4.097, 8.929, 18.827], [6.538, 1.474, 14.668], [2.351, 3.839, 16.333], [4.134, 0.103, 22.05], [9.387, 3.603, 22.056], [6.335, 10.039, 14.242], [2.077, 1.917, 18.774], [0.356, 7.103, 20.664], [5.608, 7.105, 20.666], [5.9, 1.859, 16.676], [4.135, 3.603, 22.051], [5.281, 5.353, 22.479], [2.124, 10.202, 16.578], [5.565, 9.194, 17.529], [2.268, 7.546, 16.413], [6.721, 1.855, 20.956], [2.84, 1.852, 22.42], [2.842, 5.355, 22.421], [0.034, 5.352, 22.476], [9.387, 7.103, 22.056], [9.677, -0.172, 16.49], [8.448, 6.97, 18.402], [2.884, 7.099, 20.465], [6.912, 5.431, 18.83], [4.072, 5.442, 18.539], [8.132, 3.602, 20.474], [6.722, 5.354, 20.958], [5.281, 8.856, 22.478], [2.86, 0.108, 18.418], [-0.188, 6.779, 17.197], [5.787, 7.068, 12.827], [8.28, 4.648, 14.377], [8.285, 2.751, 12.533], [5.043, 5.325, 15.24], [3.65, 6.419, 11.471], [5.212, 2.443, 13.148], [0.191, 5.668, 18.213], [0.919, 5.293, 15.494], [0.247, 8.759, 14.923], [7.173, 3.668, 16.643], [4.681, 8.557, 9.922], [8.204, 9.442, 14.355], [2.56, 7.691, 14.794], [9.44, 7.594, 11.679], [2.988, 2.955, 15.155], [4.173, 1.879, 15.462]]}, "run_times": ["melt and quench of 2 cells with the learned potential PET-MAD, 64 runs (160 atoms): 3,147 to 11,234 s each on 4 vCPUs (AMD EPYC, Intel Xeon).", "r²SCAN relaxation, 128 runs (160 atoms): 100 to 1,109 s each on 16 vCPUs (AMD EPYC, Intel Xeon).", "HSE06 single point, 4 runs (160 atoms): 388 to 697 s each on 16 vCPUs (AMD EPYC, Intel Xeon)."]}